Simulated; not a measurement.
{"formula": "NaGa(TeO3)2", "space_group": "Pbca", "property": "refractive index and optical absorption", "method": {"name": "r²SCAN by independent particles, moved to HSE06's gap, without excitons, local fields, phonons or spin–orbit coupling", "program": "dft", "known_error": "In our tests on 54 crystals with direct gaps over 1.2 eV, it missed the refractive index measured below the gap by 3% on average, while Abbe numbers were about a quarter too high, and absorption near the edge was often only half the measured."}, "notes": ["Local fields, which are strong in a molecule or a molecular ion, would lower the index most along its bonds, and can halve the birefringence. If p, d or f levels of Te form a band edge, spin–orbit coupling mixes them, which can brighten a weak or forbidden transition, though not one that parity forbids.", "The remaining notes are on the crystal's structure and ground state.", "The gap in r²SCAN is typically 20 to 30% too narrow, by our tests."], "structure": {"cell": {"a": 7.846, "b": 13.359, "c": 10.347}, "sites": [["Na", "8c", 0.1752, 0.1424, 0.2446], ["Ga", "8c", 0.193, 0.0195, 0.5027], ["Te", "8c", 0.0478, 0.0743, 0.7894], ["Te", "8c", 0.0794, 0.734, 0.9913], ["O", "8c", 0.0003, 0.0084, 0.6282], ["O", "8c", 0.0739, 0.7355, 0.812], ["O", "8c", 0.1286, 0.1629, 0.4752], ["O", "8c", 0.1325, 0.5409, 0.3765], ["O", "8c", 0.1805, 0.5463, 0.6601], ["O", "8c", 0.2346, 0.6274, 0.021]], "relaxed_in": "r²SCAN", "starting_structure": "a calculated one from the Materials Project"}, "values": {"refractive_index_at_long_wavelengths": 2.02, "electronic_permittivity": 4.09, "refractive_index_at_589_nm": 2.08, "refractive_index_at_589_nm_by_polarisation": {"along a": 2.13, "along b": 2.01, "along c": 2.09}, "birefringence_at_long_wavelengths": 0.102, "birefringence_at_589_nm": 0.113, "abbe_number": 25, "onset_of_direct_absorption_at_1_per_μm_eV": 4.55, "onset_above_band_gap_eV": 0.19, "onset_of_direct_absorption_at_10_per_μm_eV": 4.8, "direct_absorption_at_589_nm_per_μm": 0, "efficiency_of_an_ideal_solar_cell_0.5_μm_thick_by_direct_absorption_percent": 0.0}, "ground_state": {"method": "r²SCAN", "program": "dft", "energy_above_hull_meV_per_atom": 0, "magnetic_order": "none"}, "notes_on_the_results": {"notes": ["Every transition is moved up by 0.76 eV, which makes the least direct gap 4.36 eV, as in HSE06. That is also its band gap.", "The transition across r²SCAN's least direct gap, at Γ, is forbidden or nearly so: its Kane energy 2|p|²/m is under 0.01 eV. The first transition at that point whose mean Kane energy is 1 eV or more lies 0.28 eV higher.", "The polarisations' onsets lie close together: their spread, from where one reaches 1 per μm to where all do, is 0.02 eV.", "Up to 11 eV, the mean ε₂, smoothed by 0.1 eV, has peaks of 5.2 at 6.5 eV and 5.0 at 7.2 eV.", "The onsets share the error of HSE06's gap. In our tests on crystals other than halides to which it gave 4 to 6 eV, HSE06 missed 14 measured band gaps by 0.4 eV on average, nearly always too narrow, and 28 edges of absorption by as much, either way."]}, "run_times": {"this_property": ["HSE06 single point with band energies (80 atoms, 4 k-points, bands at 7 k-points): 1.9 min on 32 vCPUs (Intel Xeon).", "r²SCAN single point with independent-particle optics (80 atoms, 24 k-points, 593 bands, k·p interpolation between the k-points): 4.8 min on 16 vCPUs (Intel Xeon).", "r²SCAN single point with independent-particle optics (80 atoms, 24 k-points, 1 k-point for the optics, 135 empty bands): 2.4 min on 16 vCPUs (Intel Xeon).", "Together these used 3.0 vCPU-hours."]}}